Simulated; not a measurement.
{"formula": "Zr6FeAl2", "space_group": "P-62m", "property": "magnetocrystalline anisotropy and orbital moments", "method": {"name": "r²SCAN with spin–orbit coupling, in the projected form, by second variation, summed by tetrahedra", "program": "dft", "known_error": "On 20 ferromagnetic metals in our tests, given their measured structures and orders, it had the measured easy direction for 16 and the anisotropy constant within a factor of two for 10, but another order can reverse its sign. r²SCAN has no unique form for spins that can tilt. On 60 random magnets with small cells, in the DFT code but with smearing, older PAW data and coarser k-meshes, the spin–orbit part in its multicollinear form, which we trust less, differed from the projected form's by a median of 21%, and had the other sign for 6. In the projected form, second variation came within 10% of self-consistent runs for 56 of the 58 of those that had both."}, "notes": ["The anisotropy is for 0 K, and includes the dipolar energy. We haven't tested the orbital moments against measurements.", "An element's sites are numbered as they come in the structure.", "The remaining notes are on the crystal's structure and ground state.", "r²SCAN puts the magnetic metals Cr, Fe and Co too low in energy beside many of their compounds, so one that has been made can seem unstable, most of all where that element is among its competing phases.", "A non-collinear magnetic order, of which none was calculated, may be lower.", "r²SCAN can give a metal moments that are too large, or that the real one lacks, and can choose the wrong order."], "caution": "Some of these results are doubtful; see the notes after them.", "structure": {"cell": {"a": 7.952, "c": 3.332}, "sites": [["Zr", "3f", 0.3975, 0, 0], ["Zr", "3g", 0.7493, 0, 0.5], ["Fe", "1a", 0, 0, 0], ["Al", "2d", "1/3", "2/3", 0.5]], "relaxed_in": "r²SCAN", "starting_structure": "a measured one from the Crystallography Open Database"}, "values": {"anisotropy_constant_MJ_per_m3": 0.021, "anisotropy_energy_meV_per_magnetic_atom": 0.024, "easy_axis": "[120]", "hard_axis": "a", "direction_is_clear_of_the_k_point_error": false, "orbital_moments_μB": {"spins along [120]": {"Zr2": -0.009, "Fe": 0.031}, "spins along c": {"Zr2": -0.006, "Fe": 0.034}}}, "ground_state": {"method": "r²SCAN", "program": "dft", "energy_above_hull_meV_per_atom": 40, "magnetic_order": "antiferromagnetic"}, "notes_on_the_results": {"notes": ["In the calculated order, spins are parallel out to 6.66 Å, and opposed in 2/3 of the Fe–Fe pairs at 7.95 Å and in 2/3 at 8.62 Å. The real crystal's pattern can be another.", "Spin–orbit coupling is added to the collinear state by second variation. In r²SCAN the spin moments within atomic spheres are Zr2 ±0.14, Fe ±1.49 μB.", "The easiest direction comes out as [120]. Spins along c cost 0.0240 meV per magnetic atom more, and along a, the hardest, 0.0678. The barrier between the first two is K = 0.0210 MJ/m³, to within about 0.0147 from the k-points and how they are summed. K is too near its error, so which direction is easier isn't settled. The order has less symmetry than the crystal, and this is for the domain whose spins are reversed by the shortest step along [110] and kept by that along a.", "In meV per magnetic atom, the energy along c less that along [120] is made of −0.0040 from spin–orbit coupling in second variation with smearing, +0.0336 from removing the smearing and −0.0056 from the dipolar fields between the atoms (without a sample's shape). Half the change in each element's spin–orbit energy is Zr +0.0403, Fe −0.0442, Al −0.0013. That splits what two elements cause together equally between them, and would add up to the first part if second order were exact. The shares leave out what removing the smearing adds, so they are at best a rough guide to which element causes the anisotropy.", "Orbital moments are means over a site's atoms, projected on orthogonalised (Löwdin) atomic orbitals, in second variation, and positive where parallel to the atom's spin.", "The elements' parts nearly cancel, so second variation may be far off a self-consistent result.", "The dipolar part is summed over the spin density of the run without spin–orbit coupling. It leaves out each atom's field on itself, taking an atom to be all the points that lie nearest to it. With touching spheres as the atoms, it would be −0.0046 meV per magnetic atom, in place of −0.0056.", "In its projected form, r²SCAN sees the spin density only along the direction that is being tested, so a tilt of the spins away from that direction has no exchange field.", "The finest k-mesh has 960 points. The directions' energies are summed on it by tetrahedra, which have no smearing but converge more slowly with the k-mesh. The density, the spin and orbital moments and the elements' shares have a Gaussian smearing of 0.1 eV. The PAW data and the cutoff, of 561 eV, are the defaults of the DFT code."]}, "run_times": {"this_property": ["r²SCAN single point (18 atoms, 120 k-points, spin-polarised): 2.4 min on 8 vCPUs (Intel Xeon).", "NumPy and SciPy, dipolar sum over the spin density: 15 s on 8 vCPUs (Intel Xeon).", "r²SCAN single point with force-theorem magnetic anisotropy, continued from the converged state (18 atoms, 120 k-points, 960-point k-mesh for the non-self-consistent bands, spin-polarised): 25 min on 8 vCPUs (Intel Xeon).", "Together these used 3.7 vCPU-hours."]}}